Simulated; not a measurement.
{"formula": "ZrPt3", "space_group": "Pm-3m", "property": "surface energy and work function", "of": {"face": "(1 1 0)", "termination": "half a plane of Pt, with ZrPt at 1.42 Å beneath it as cut"}, "method": {"name": "r²SCAN on a slab", "program": "dft", "known_error": "In our r²SCAN tests, work functions were 0.2 eV too low on average and up to 0.7 (37 faces of 16 crystals), and five elements' mean surface energies within 21% of measurement; compounds' are untested."}, "notes": ["The surface stress is rough: in our test on one face of a metal, it went from 0.8 to 1.9 N/m with the mesh and the thickness.", "The cut leaves half of one plane on each side, and a face that ends in a whole plane can have very different values.", "The cut breaks 26.2 Pt–Pt (2.84 Å) and 26.2 Zr–Pt (2.84 Å) bonds per nm², for the two new faces together.", "The slab is bare and stoichiometric. A learned potential (PET-OMat) chose its cut and starting positions, from which r²SCAN relaxed it. A reconstruction may have been missed, and no other thickness was tried.", "The values leave out spin–orbit coupling.", "The remaining notes are on the crystal's structure and ground state.", "A real form can lie above another if it is made at high pressure or temperature. DFT can also misrank two forms, as r²SCAN puts rutile above anatase, and hcp Co above bcc."], "caution": "The crystal's structure or ground state is in some doubt; see the notes after the results.", "structure": {"cell": {"a": 4.022}, "sites": [["Zr", "1a", 0, 0, 0], ["Pt", "3c", 0, 0.5, 0.5]], "relaxed_in": "r²SCAN", "starting_structure": "a measured one from the Crystallography Open Database", "slab": {"atoms": 48, "thickness_A": 17.1, "surface_cell": {"a": 5.69, "b": 8.04, "gamma": 90.0}}}, "values": {"surface_energy_J_per_m2": 2.28, "work_function_eV": 4.67, "tensile_surface_stress_averaged_over_directions_N_per_m": 1.7, "outer_atoms_move_out_from_slab_middle_A": {"Pt": -0.14}}, "ground_state": {"method": "r²SCAN", "program": "dft", "energy_above_hull_meV_per_atom": 14, "magnetic_order": "none"}, "notes_on_the_results": {"notes": ["Another cut of this face gives 2.37 J/m², as the mean of its two sides.", "Another cut of this face gives 2.29 J/m².", "The remaining notes are on the crystal's structure and ground state.", "The crystal lies 14 meV per atom above another structure of this formula, one from the Materials Project in space group P6_3/mmc."]}, "run_times": {"this_property": ["The learned potential PET-OMat, first guess at the structure, which DFT may not use (4 atoms): 8 s on 4 vCPUs (Intel Xeon).", "The learned potential PET-OMat, screening and relaxations of candidate slabs, 3 runs (at most 112 atoms): from 23 s (1 face) to 59 s (8 faces) on 16 vCPUs (AMD EPYC), summing to 1.8 min.", "r²SCAN relaxation in a fixed cell (28 atoms, 49 k-points, cell with vacuum, 5 steps): 96 s on 4 vCPUs (Intel Xeon).", "r²SCAN single point, 2 runs: 32 s (4 atoms, 2,800 k-points) and 40 s (28 atoms, 100 k-points, cell with vacuum) on 4 vCPUs.", "r²SCAN relaxation in a fixed cell, 5 runs (cell with vacuum): from 18 s (16 atoms, 81 k-points, 5 steps) to 56 s (48 atoms, 35 k-points, 6 steps) on 16 vCPUs (AMD EPYC), summing to 3.1 min.", "r²SCAN single point, 5 runs: from 20 s (4 atoms, 3,332 k-points) to 83 s (16 atoms, 196 k-points, cell with vacuum) on 4 vCPUs, summing to 4.1 min.", "r²SCAN single point, 4 runs (cell with vacuum): from 45 s (24 atoms, 140 k-points) to 75 s (48 atoms, 70 k-points) on 16 vCPUs (AMD EPYC), summing to 4.0 min.", "Together these used 2.9 vCPU-hours.", "These runs were for 6 cuts of its faces together."]}}